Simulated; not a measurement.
{"material": "amorphous La₀.₈Al₀.₂O₁.₂₉N₀.₁₄ on GaN", "family": "amorphous insulators on GaN and silicon carbide", "design": {"channel": "GaN", "host": "La", "guest": "Al", "share": 0.2, "nitrogen": 0.1}, "what": "one periodic stack of amorphous La₀.₈Al₀.₂O₁.₂₉N₀.₁₄ and GaN(0001), with two interfaces", "formula": "Al8Ga120La33H18N127O60", "method": "Quenched from the melt with the learned potential PET-MAD, and partly relaxed in r²SCAN with the channel's inner planes held. The barriers use this stack's line-up, HSE06 edges for the channel, and dielectric-dependent PBE0 edges for the vibrating glass. The channel is two mirrored halves, whose backs are capped with hydrogen and face each other across a gap.", "check_against_measurements": {"summary": "Barriers for holes were compared with 18 photoemission values from three groups, mostly of simple oxides on GaN. A change of insulator within one group's values was 0.63 eV off, against 1.03 eV for predicting no change, but among the metal oxides alone it was hardly better than predicting no change. Barriers for electrons failed the same check (1.6 eV off, no better than no change), and oxynitrides, the interface's own dipole and the other properties are unchecked.", "properties": {"barrier for holes": {"bar": "missed, with an error in a change of 0.63 eV, where 0.5 was allowed and predicting no change gives 1.03", "least_change_taken_as_resolved": "0.65 eV"}}, "failed": {"barrier for electrons": "an error in a change of 1.63 eV, against a bar of 0.50 and 1.60 for predicting no change"}}, "known_limit": "Against 12 measured cases on GaN and SiC, ten of this method's conduction edges were within about 0.8 eV, as often high as low. MgO's was about 3 eV too low, and that of an oxide of Al and Ti 1.5 eV too high. So a change in the barrier for electrons between insulators was no better than predicting none.", "caveats": ["By our own rule, a cell is partly crystallised if its cations' strongest Bragg peak is over half a perfect crystal's. Glassy ones have 0.15 to 0.4 of it, and some lie between.", "The hybrid's gaps of these glasses can miss those of real films by about 2 eV either way. Silica's is 9.9 eV against a measured 8.9 (Afanas'ev and Stesmans, 2000), and MgO's barriers on GaN are 2.3 eV for holes and 0.1 for electrons, against a measured 1.2 and 2.8 (Supardan and colleagues, 2019)."], "against_photoemission": "This very pair wasn't compared. In the check's La₂O₃ on GaN, the barrier for holes is 0.97 eV below one group's measured value. Nitrogen moves the valence edge, and this design may miss by another amount.", "quench_ps": 13.8, "partly_crystallised": false, "strongest_bragg_peak_of_the_cations": 0.333, "barriers_ev": {"electrons": 1.919, "holes": -0.907}, "r2scan_gap_at_one_k_point_ev": 0.906, "largest_force_left_ev_angstrom": 0.536, "structure_from_learned_potential": {"lattice_angstrom": [[9.567, 5.524, 0.0], [-9.567, 5.524, 0.0], [0.0, 0.0, 47.801]], "sites_fractional": [["Ga", 0.0178, 0.4987, 0.5861], ["Ga", 0.179, 0.8366, 0.5887], ["Ga", 0.0048, 0.995, 0.5896], ["Ga", 0.1685, 0.3481, 0.5866], ["Ga", 0.3119, 0.6429, 0.5847], ["Ga", 0.346, 0.1778, 0.5885], ["Ga", 0.5064, 0.506, 0.5872], ["Ga", 0.6595, 0.832, 0.5888], ["Ga", 0.4954, 0.9904, 0.579], ["Ga", 0.6791, 0.332, 0.5904], ["Ga", 0.8404, 0.6669, 0.5883], ["Ga", 0.8314, 0.1559, 0.5781], ["N", 0.1665, 0.6718, 0.5713], ["N", 0.3369, 0.0074, 0.5733], ["N", 0.1707, 0.1734, 0.5772], ["N", 0.3409, 0.4968, 0.5708], ["N", 0.4876, 0.8192, 0.5734], ["N", 0.515, 0.3398, 0.5751], ["N", 0.6739, 0.6728, 0.5743], ["N", 0.835, 0.9912, 0.5738], ["N", 0.6647, 0.1599, 0.5737], ["N", 0.8435, 0.4971, 0.5753], ["N", 0.0098, 0.834, 0.5747], ["N", 0.9929, 0.3227, 0.5709], ["Ga", 0.1665, 0.6682, 0.5315], ["Ga", 0.3307, 0.0005, 0.5319], ["Ga", 0.167, 0.1677, 0.534], ["Ga", 0.335, 0.4995, 0.5312], ["Ga", 0.4988, 0.829, 0.5317], ["Ga", 0.5022, 0.3349, 0.5336], ["Ga", 0.6677, 0.6669, 0.5333], ["Ga", 0.834, 0.9958, 0.532], ["Ga", 0.6663, 0.1686, 0.531], ["Ga", 0.8348, 0.5001, 0.5337], ["Ga", 0.0011, 0.8327, 0.5335], ["Ga", 0.0011, 0.3343, 0.5305], ["N", 0.0, 0.5, 0.5192], ["N", 0.1667, 0.8333, 0.5192], ["N", 0.0, 0.0, 0.5192], ["N", 0.1667, 0.3333, 0.5192], ["N", 0.3333, 0.6667, 0.5192], ["N", 0.3333, 0.1667, 0.5192], ["N", 0.5, 0.5, 0.5192], ["N", 0.6667, 0.8333, 0.5192], ["N", 0.5, 0.0, 0.5192], ["N", 0.6667, 0.3333, 0.5192], ["N", 0.8333, 0.6667, 0.5192], ["N", 0.8333, 0.1667, 0.5192], ["Ga", 0.0, 0.5, 0.4783], ["Ga", 0.1667, 0.8333, 0.4783], ["Ga", 0.0, 0.0, 0.4783], ["Ga", 0.1667, 0.3333, 0.4783], ["Ga", 0.3333, 0.6667, 0.4783], ["Ga", 0.3333, 0.1667, 0.4783], ["Ga", 0.5, 0.5, 0.4783], ["Ga", 0.6667, 0.8333, 0.4783], ["Ga", 0.5, 0.0, 0.4783], ["Ga", 0.6667, 0.3333, 0.4783], ["Ga", 0.8333, 0.6667, 0.4783], ["Ga", 0.8333, 0.1667, 0.4783], ["N", 0.1667, 0.6667, 0.4649], ["N", 0.3333, 1.0, 0.4649], ["N", 0.1667, 0.1667, 0.4649], ["N", 0.3333, 0.5, 0.4649], ["N", 0.5, 0.8333, 0.4649], ["N", 0.5, 0.3333, 0.4649], ["N", 0.6667, 0.6667, 0.4649], ["N", 0.8333, 1.0, 0.4649], ["N", 0.6667, 0.1667, 0.4649], ["N", 0.8333, 0.5, 0.4649], ["N", 0.0, 0.8333, 0.4649], ["N", 1.0, 0.3333, 0.4649], ["Ga", 0.1667, 0.6667, 0.424], ["Ga", 0.3333, 1.0, 0.424], ["Ga", 0.1667, 0.1667, 0.424], ["Ga", 0.3333, 0.5, 0.424], ["Ga", 0.5, 0.8333, 0.424], ["Ga", 0.5, 0.3333, 0.424], ["Ga", 0.6667, 0.6667, 0.424], ["Ga", 0.8333, 1.0, 0.424], ["Ga", 0.6667, 0.1667, 0.424], ["Ga", 0.8333, 0.5, 0.424], ["Ga", 0.0, 0.8333, 0.424], ["Ga", 1.0, 0.3333, 0.424], ["N", 0.0, 0.5, 0.4106], ["N", 0.1667, 0.8333, 0.4106], ["N", 0.0, 0.0, 0.4106], ["N", 0.1667, 0.3333, 0.4106], ["N", 0.3333, 0.6667, 0.4106], ["N", 0.3333, 0.1667, 0.4106], ["N", 0.5, 0.5, 0.4106], ["N", 0.6667, 0.8333, 0.4106], ["N", 0.5, 0.0, 0.4106], ["N", 0.6667, 0.3333, 0.4106], ["N", 0.8333, 0.6667, 0.4106], ["N", 0.8333, 0.1667, 0.4106], ["Ga", 0.0, 0.5, 0.3696], ["Ga", 0.1667, 0.8333, 0.3696], ["Ga", 0.0, 0.0, 0.3696], ["Ga", 0.1667, 0.3333, 0.3696], ["Ga", 0.3333, 0.6667, 0.3696], ["Ga", 0.3333, 0.1667, 0.3696], ["Ga", 0.5, 0.5, 0.3696], ["Ga", 0.6667, 0.8333, 0.3696], ["Ga", 0.5, 0.0, 0.3696], ["Ga", 0.6667, 0.3333, 0.3696], ["Ga", 0.8333, 0.6667, 0.3696], ["Ga", 0.8333, 0.1667, 0.3696], ["N", 0.1667, 0.6667, 0.3562], ["N", 0.3333, 1.0, 0.3562], ["N", 0.1667, 0.1667, 0.3562], ["N", 0.3333, 0.5, 0.3562], ["N", 0.5, 0.8333, 0.3562], ["N", 0.5, 0.3333, 0.3562], ["N", 0.6667, 0.6667, 0.3562], ["N", 0.8333, 1.0, 0.3562], ["N", 0.6667, 0.1667, 0.3562], ["N", 0.8333, 0.5, 0.3562], ["N", 0.0, 0.8333, 0.3562], ["N", 1.0, 0.3333, 0.3562], ["H", 0.3333, 1.0, 0.3349], ["H", 0.1667, 0.1667, 0.3349], ["H", 0.3333, 0.5, 0.3349], ["H", 0.5, 0.8333, 0.3349], ["H", 0.6667, 0.6667, 0.3349], ["H", 0.6667, 0.1667, 0.3349], ["H", 0.8333, 0.5, 0.3349], ["H", 0.0, 0.8333, 0.3349], ["H", 1.0, 0.3333, 0.3349], ["Ga", 0.9977, 0.5014, 0.0105], ["Ga", 0.1641, 0.833, 0.0016], ["Ga", 0.0006, 0.0037, 0.999], ["Ga", 0.1706, 0.3362, 0.9986], ["Ga", 0.3377, 0.6645, 0.0013], ["Ga", 0.3278, 0.1634, 0.0009], ["Ga", 0.4992, 0.4942, 0.9985], ["Ga", 0.6655, 0.8336, 0.0015], ["Ga", 0.4993, 0.0006, 0.9996], ["Ga", 0.6638, 0.3289, 0.9999], ["Ga", 0.8339, 0.6671, 0.996], ["Ga", 0.8302, 0.1667, 0.0008], ["N", 0.1692, 0.6668, 0.0138], ["N", 0.3319, 0.9986, 0.0143], ["N", 0.1643, 0.168, 0.0141], ["N", 0.3365, 0.4985, 0.0138], ["N", 0.4997, 0.8342, 0.0144], ["N", 0.4985, 0.3302, 0.0137], ["N", 0.6666, 0.6642, 0.0112], ["N", 0.8329, 0.0009, 0.0137], ["N", 0.6653, 0.1658, 0.0139], ["N", 0.829, 0.5004, 0.0131], ["N", 0.9956, 0.8325, 0.0127], ["N", 0.9998, 0.3336, 0.0136], ["Ga", 0.1702, 0.6697, 0.0558], ["Ga", 0.3341, 0.0008, 0.0546], ["Ga", 0.1664, 0.1665, 0.0544], ["Ga", 0.3342, 0.4991, 0.0543], ["Ga", 0.5006, 0.8343, 0.0547], ["Ga", 0.4992, 0.3329, 0.0543], ["Ga", 0.6664, 0.6658, 0.0534], ["Ga", 0.8338, 0.9999, 0.0545], ["Ga", 0.6661, 0.1662, 0.0545], ["Ga", 0.8292, 0.5003, 0.0552], ["Ga", 0.9986, 0.8334, 0.0538], ["Ga", 0.0005, 0.3303, 0.0554], ["N", 0.0, 0.5, 0.0677], ["N", 0.1667, 0.8333, 0.0677], ["N", 0.0, 0.0, 0.0677], ["N", 0.1667, 0.3333, 0.0677], ["N", 0.3333, 0.6667, 0.0677], ["N", 0.3333, 0.1667, 0.0677], ["N", 0.5, 0.5, 0.0677], ["N", 0.6667, 0.8333, 0.0677], ["N", 0.5, 0.0, 0.0677], ["N", 0.6667, 0.3333, 0.0677], ["N", 0.8333, 0.6667, 0.0677], ["N", 0.8333, 0.1667, 0.0677], ["Ga", 0.0, 0.5, 0.1087], ["Ga", 0.1667, 0.8333, 0.1087], ["Ga", 0.0, 0.0, 0.1087], ["Ga", 0.1667, 0.3333, 0.1087], ["Ga", 0.3333, 0.6667, 0.1087], ["Ga", 0.3333, 0.1667, 0.1087], ["Ga", 0.5, 0.5, 0.1087], ["Ga", 0.6667, 0.8333, 0.1087], ["Ga", 0.5, 0.0, 0.1087], ["Ga", 0.6667, 0.3333, 0.1087], ["Ga", 0.8333, 0.6667, 0.1087], ["Ga", 0.8333, 0.1667, 0.1087], ["N", 0.1667, 0.6667, 0.1221], ["N", 0.3333, 1.0, 0.1221], ["N", 0.1667, 0.1667, 0.1221], ["N", 0.3333, 0.5, 0.1221], ["N", 0.5, 0.8333, 0.1221], ["N", 0.5, 0.3333, 0.1221], ["N", 0.6667, 0.6667, 0.1221], ["N", 0.8333, 1.0, 0.1221], ["N", 0.6667, 0.1667, 0.1221], ["N", 0.8333, 0.5, 0.1221], ["N", 0.0, 0.8333, 0.1221], ["N", 1.0, 0.3333, 0.1221], ["Ga", 0.1667, 0.6667, 0.163], ["Ga", 0.3333, 1.0, 0.163], ["Ga", 0.1667, 0.1667, 0.163], ["Ga", 0.3333, 0.5, 0.163], ["Ga", 0.5, 0.8333, 0.163], ["Ga", 0.5, 0.3333, 0.163], ["Ga", 0.6667, 0.6667, 0.163], ["Ga", 0.8333, 1.0, 0.163], ["Ga", 0.6667, 0.1667, 0.163], ["Ga", 0.8333, 0.5, 0.163], ["Ga", 0.0, 0.8333, 0.163], ["Ga", 1.0, 0.3333, 0.163], ["N", 0.0, 0.5, 0.1764], ["N", 0.1667, 0.8333, 0.1764], ["N", 0.0, 0.0, 0.1764], ["N", 0.1667, 0.3333, 0.1764], ["N", 0.3333, 0.6667, 0.1764], ["N", 0.3333, 0.1667, 0.1764], ["N", 0.5, 0.5, 0.1764], ["N", 0.6667, 0.8333, 0.1764], ["N", 0.5, 0.0, 0.1764], ["N", 0.6667, 0.3333, 0.1764], ["N", 0.8333, 0.6667, 0.1764], ["N", 0.8333, 0.1667, 0.1764], ["Ga", 0.0, 0.5, 0.2173], ["Ga", 0.1667, 0.8333, 0.2173], ["Ga", 0.0, 0.0, 0.2173], ["Ga", 0.1667, 0.3333, 0.2173], ["Ga", 0.3333, 0.6667, 0.2173], ["Ga", 0.3333, 0.1667, 0.2173], ["Ga", 0.5, 0.5, 0.2173], ["Ga", 0.6667, 0.8333, 0.2173], ["Ga", 0.5, 0.0, 0.2173], ["Ga", 0.6667, 0.3333, 0.2173], ["Ga", 0.8333, 0.6667, 0.2173], ["Ga", 0.8333, 0.1667, 0.2173], ["N", 0.1667, 0.6667, 0.2307], ["N", 0.3333, 1.0, 0.2307], ["N", 0.1667, 0.1667, 0.2307], ["N", 0.3333, 0.5, 0.2307], ["N", 0.5, 0.8333, 0.2307], ["N", 0.5, 0.3333, 0.2307], ["N", 0.6667, 0.6667, 0.2307], ["N", 0.8333, 1.0, 0.2307], ["N", 0.6667, 0.1667, 0.2307], ["N", 0.8333, 0.5, 0.2307], ["N", 0.0, 0.8333, 0.2307], ["N", 1.0, 0.3333, 0.2307], ["H", 0.3333, 1.0, 0.2521], ["H", 0.1667, 0.1667, 0.2521], ["H", 0.3333, 0.5, 0.2521], ["H", 0.5, 0.8333, 0.2521], ["H", 0.6667, 0.6667, 0.2521], ["H", 0.6667, 0.1667, 0.2521], ["H", 0.8333, 0.5, 0.2521], ["H", 0.0, 0.8333, 0.2521], ["H", 1.0, 0.3333, 0.2521], ["La", 0.0737, 0.538, 0.7176], ["O", 0.8315, 0.288, 0.8049], ["O", 0.6147, 0.6536, 0.739], ["La", 0.3443, 0.5928, 0.6517], ["O", 0.0511, 0.6599, 0.8225], ["O", 0.7077, 0.3146, 0.6285], ["O", 0.8546, 0.4926, 0.7411], ["O", 0.3648, 0.67, 0.9631], ["O", 0.5344, 0.1807, 0.7599], ["O", 0.2774, 0.9562, 0.915], ["La", 0.5993, 0.6399, 0.7887], ["La", 0.282, 0.8694, 0.8149], ["O", 0.2319, 0.0079, 0.6748], ["N", 0.1584, 0.4858, 0.6125], ["La", 0.4273, 0.2519, 0.7959], ["O", 0.3736, 0.7293, 0.8537], ["Al", 0.2072, 0.3807, 0.7659], ["La", 0.7802, 0.8419, 0.6546], ["O", 0.8087, 0.6554, 0.6789], ["O", 0.0507, 0.9901, 0.7394], ["O", 0.8065, 0.905, 0.7012], ["O", 0.2616, 0.8152, 0.7643], ["La", 0.0023, 0.9815, 0.7856], ["O", 0.1703, 0.8371, 0.9633], ["La", 0.0496, 0.7488, 0.66], ["La", 0.6346, 0.469, 0.6523], ["N", 0.4003, 0.4758, 0.8201], ["O", 0.0111, 0.9645, 0.8796], ["O", 0.6709, 0.0799, 0.874], ["La", 0.7469, 0.506, 0.9154], ["N", 0.0786, 0.754, 0.7086], ["O", 0.5201, 0.2816, 0.9132], ["La", 0.2871, 0.1065, 0.8796], ["O", 0.468, 0.7986, 0.9137], ["O", 0.4847, 0.0044, 0.6958], ["La", 0.8573, 0.7285, 0.7257], ["O", 0.9704, 0.1614, 0.6647], ["O", 0.1722, 0.5146, 0.909], ["La", 0.2272, 0.5075, 0.8292], ["O", 0.5407, 0.3481, 0.6942], ["Al", 0.4878, 0.2979, 0.9491], ["O", 0.3695, 0.3843, 0.7622], ["La", 0.6805, 0.2531, 0.8461], ["O", 0.7943, 0.0099, 0.9145], ["La", 0.9409, 0.7394, 0.8545], ["La", 0.9772, 0.1475, 0.8843], ["La", 0.2423, 0.7457, 0.8913], ["O", 0.2244, 0.5435, 0.7785], ["O", 0.1885, 0.2153, 0.9106], ["La", 0.6554, 0.1414, 0.9222], ["O", 0.7117, 0.7336, 0.8424], ["O", 0.6409, 0.8794, 0.6245], ["Al", 0.3227, 0.9876, 0.9507], ["O", 0.2134, 0.0311, 0.8034], ["O", 0.8546, 0.7354, 0.7795], ["La", 0.6422, 0.052, 0.782], ["O", 0.3391, 0.6586, 0.7258], ["O", 0.023, 0.278, 0.8441], ["O", 0.3741, 0.1855, 0.6268], ["O", 0.7624, 0.49, 0.866], ["La", 0.0243, 0.4304, 0.9445], ["Al", 0.4948, 0.8329, 0.9498], ["La", 0.8744, 0.5249, 0.789], ["O", 0.1428, 0.355, 0.7315], ["La", 0.4215, 0.467, 0.7154], ["O", 0.5382, 0.6888, 0.6795], ["O", 0.833, 0.0365, 0.8056], ["O", 0.9858, 0.6814, 0.8997], ["La", 0.1836, 0.1681, 0.6533], ["O", 0.2454, 0.8421, 0.6252], ["Al", 0.9426, 0.217, 0.8112], ["O", 0.6487, 0.3175, 0.9615], ["Al", 0.3323, 0.7048, 0.761], ["O", 0.4997, 0.4591, 0.9597], ["Al", 0.167, 0.1865, 0.9478], ["N", 0.9962, 0.0259, 0.9593], ["O", 0.5799, 0.606, 0.8986], ["La", 0.9487, 0.142, 0.7148], ["N", 0.4826, 0.9862, 0.96], ["La", 0.6107, 0.8334, 0.8731], ["O", 0.8319, 0.1703, 0.9615], ["O", 0.1, 0.5605, 0.6682], ["Al", 0.8293, 0.0138, 0.9503], ["La", 0.6677, 0.2649, 0.7207], ["O", 0.5116, 0.0742, 0.8164], ["O", 0.2835, 0.3934, 0.6731], ["La", 0.249, 0.9542, 0.7254], ["La", 0.5784, 0.844, 0.7167], ["O", 0.8512, 0.659, 0.9576], ["O", 0.7372, 0.0832, 0.7367], ["N", 0.3163, 0.1514, 0.9605], ["O", 0.6526, 0.451, 0.8049], ["La", 0.556, 0.4931, 0.8547], ["O", 0.834, 0.6581, 0.6262], ["N", 0.1732, 0.3475, 0.9595], ["O", 0.884, 0.3205, 0.6968], ["O", 0.5062, 0.7992, 0.7741], ["La", 0.9384, 0.3397, 0.6515], ["La", 0.0131, 0.8505, 0.9308], ["O", 0.666, 0.8662, 0.9625], ["O", 0.2089, 0.8873, 0.8593], ["O", 0.4922, 0.5273, 0.6249], ["O", 0.0041, 0.9745, 0.6277], ["La", 0.3758, 0.5207, 0.9263], ["La", 0.4278, 0.0345, 0.6526], ["O", 0.084, 0.2542, 0.7885], ["O", 0.462, 0.248, 0.8495], ["O", 0.8443, 0.3523, 0.9147]]}, "structure_after_r2scan": {"lattice_angstrom": [[9.567, 5.524, 0.0], [-9.567, 5.524, 0.0], [0.0, 0.0, 47.801]], "sites_fractional": [["Ga", 0.0154, 0.4979, 0.5858], ["Ga", 0.1837, 0.8387, 0.5893], ["Ga", 0.001, 0.9927, 0.5894], ["Ga", 0.1647, 0.3463, 0.5862], ["Ga", 0.3103, 0.6392, 0.5844], ["Ga", 0.3422, 0.1778, 0.5881], ["Ga", 0.5027, 0.5082, 0.5874], ["Ga", 0.6583, 0.8335, 0.5874], ["Ga", 0.5042, 0.9846, 0.5851], ["Ga", 0.6721, 0.3304, 0.5905], ["Ga", 0.8441, 0.6615, 0.5885], ["Ga", 0.8265, 0.1511, 0.5803], ["N", 0.1657, 0.6718, 0.5714], ["N", 0.3456, 0.0086, 0.5747], ["N", 0.1662, 0.17, 0.5762], ["N", 0.337, 0.4929, 0.5703], ["N", 0.4838, 0.8125, 0.5725], ["N", 0.5117, 0.342, 0.5748], ["N", 0.6774, 0.6732, 0.575], ["N", 0.8352, 0.9904, 0.5728], ["N", 0.6631, 0.1592, 0.574], ["N", 0.8396, 0.4907, 0.5743], ["N", 0.0113, 0.833, 0.5751], ["N", 0.9885, 0.319, 0.5712], ["Ga", 0.1665, 0.6685, 0.5317], ["Ga", 0.334, 0.0011, 0.5334], ["Ga", 0.1662, 0.1673, 0.5341], ["Ga", 0.3347, 0.4993, 0.5311], ["Ga", 0.4976, 0.8301, 0.532], ["Ga", 0.5021, 0.3353, 0.5338], ["Ga", 0.6687, 0.6675, 0.5338], ["Ga", 0.8345, 0.9973, 0.532], ["Ga", 0.6651, 0.1673, 0.5322], ["Ga", 0.8339, 0.4985, 0.5336], ["Ga", 0.0016, 0.8327, 0.534], ["Ga", 0.9996, 0.3329, 0.5311], ["N", 0.0, 0.5, 0.5192], ["N", 0.1667, 0.8333, 0.5192], ["N", 0.0, 0.0, 0.5192], ["N", 0.1667, 0.3333, 0.5192], ["N", 0.3333, 0.6667, 0.5192], ["N", 0.3333, 0.1667, 0.5192], ["N", 0.5, 0.5, 0.5192], ["N", 0.6667, 0.8333, 0.5192], ["N", 0.5, 0.0, 0.5192], ["N", 0.6667, 0.3333, 0.5192], ["N", 0.8333, 0.6667, 0.5192], ["N", 0.8333, 0.1667, 0.5192], ["Ga", 0.0, 0.5, 0.4783], ["Ga", 0.1667, 0.8333, 0.4783], ["Ga", 0.0, 0.0, 0.4783], ["Ga", 0.1667, 0.3333, 0.4783], ["Ga", 0.3333, 0.6667, 0.4783], ["Ga", 0.3333, 0.1667, 0.4783], ["Ga", 0.5, 0.5, 0.4783], ["Ga", 0.6667, 0.8333, 0.4783], ["Ga", 0.5, 0.0, 0.4783], ["Ga", 0.6667, 0.3333, 0.4783], ["Ga", 0.8333, 0.6667, 0.4783], ["Ga", 0.8333, 0.1667, 0.4783], ["N", 0.1667, 0.6667, 0.4649], ["N", 0.3333, 1.0, 0.4649], ["N", 0.1667, 0.1667, 0.4649], ["N", 0.3333, 0.5, 0.4649], ["N", 0.5, 0.8333, 0.4649], ["N", 0.5, 0.3333, 0.4649], ["N", 0.6667, 0.6667, 0.4649], ["N", 0.8333, 1.0, 0.4649], ["N", 0.6667, 0.1667, 0.4649], ["N", 0.8333, 0.5, 0.4649], ["N", 0.0, 0.8333, 0.4649], ["N", 1.0, 0.3333, 0.4649], ["Ga", 0.1667, 0.6667, 0.424], ["Ga", 0.3333, 1.0, 0.424], ["Ga", 0.1667, 0.1667, 0.424], ["Ga", 0.3333, 0.5, 0.424], ["Ga", 0.5, 0.8333, 0.424], ["Ga", 0.5, 0.3333, 0.424], ["Ga", 0.6667, 0.6667, 0.424], ["Ga", 0.8333, 1.0, 0.424], ["Ga", 0.6667, 0.1667, 0.424], ["Ga", 0.8333, 0.5, 0.424], ["Ga", 0.0, 0.8333, 0.424], ["Ga", 1.0, 0.3333, 0.424], ["N", 0.0, 0.5, 0.4106], ["N", 0.1667, 0.8333, 0.4106], ["N", 0.0, 0.0, 0.4106], ["N", 0.1667, 0.3333, 0.4106], ["N", 0.3333, 0.6667, 0.4106], ["N", 0.3333, 0.1667, 0.4106], ["N", 0.5, 0.5, 0.4106], ["N", 0.6667, 0.8333, 0.4106], ["N", 0.5, 0.0, 0.4106], ["N", 0.6667, 0.3333, 0.4106], ["N", 0.8333, 0.6667, 0.4106], ["N", 0.8333, 0.1667, 0.4106], ["Ga", 0.0, 0.5, 0.3696], ["Ga", 0.1667, 0.8333, 0.3696], ["Ga", 0.0, 0.0, 0.3696], ["Ga", 0.1667, 0.3333, 0.3696], ["Ga", 0.3333, 0.6667, 0.3696], ["Ga", 0.3333, 0.1667, 0.3696], ["Ga", 0.5, 0.5, 0.3696], ["Ga", 0.6667, 0.8333, 0.3696], ["Ga", 0.5, 0.0, 0.3696], ["Ga", 0.6667, 0.3333, 0.3696], ["Ga", 0.8333, 0.6667, 0.3696], ["Ga", 0.8333, 0.1667, 0.3696], ["N", 0.1667, 0.6667, 0.3562], ["N", 0.3333, 1.0, 0.3562], ["N", 0.1667, 0.1667, 0.3562], ["N", 0.3333, 0.5, 0.3562], ["N", 0.5, 0.8333, 0.3562], ["N", 0.5, 0.3333, 0.3562], ["N", 0.6667, 0.6667, 0.3562], ["N", 0.8333, 1.0, 0.3562], ["N", 0.6667, 0.1667, 0.3562], ["N", 0.8333, 0.5, 0.3562], ["N", 0.0, 0.8333, 0.3562], ["N", 1.0, 0.3333, 0.3562], ["H", 0.3333, 1.0, 0.3349], ["H", 0.1667, 0.1667, 0.3349], ["H", 0.3333, 0.5, 0.3349], ["H", 0.5, 0.8333, 0.3349], ["H", 0.6667, 0.6667, 0.3349], ["H", 0.6667, 0.1667, 0.3349], ["H", 0.8333, 0.5, 0.3349], ["H", 0.0, 0.8333, 0.3349], ["H", 1.0, 0.3333, 0.3349], ["Ga", 0.9975, 0.5018, 0.0103], ["Ga", 0.164, 0.8342, 0.0018], ["Ga", 0.0001, 0.0066, 0.9982], ["Ga", 0.1685, 0.339, 0.9984], ["Ga", 0.3384, 0.6655, 0.0009], ["Ga", 0.3271, 0.1644, 0.001], ["Ga", 0.498, 0.4948, 0.9982], ["Ga", 0.666, 0.8355, 0.0007], ["Ga", 0.4991, 0.0011, 0.9996], ["Ga", 0.6628, 0.3297, 0.0001], ["Ga", 0.8336, 0.6685, 0.9957], ["Ga", 0.8298, 0.1684, 0.0004], ["N", 0.1691, 0.6673, 0.0138], ["N", 0.332, 0.9998, 0.0146], ["N", 0.1637, 0.1698, 0.014], ["N", 0.3363, 0.4998, 0.0139], ["N", 0.5005, 0.835, 0.0144], ["N", 0.498, 0.3315, 0.014], ["N", 0.666, 0.6656, 0.0112], ["N", 0.8326, 0.0022, 0.0136], ["N", 0.6651, 0.1668, 0.0141], ["N", 0.8294, 0.5017, 0.0131], ["N", 0.9955, 0.8346, 0.0126], ["N", 0.9982, 0.334, 0.0141], ["Ga", 0.1703, 0.6698, 0.0555], ["Ga", 0.3343, 0.0011, 0.0545], ["Ga", 0.1661, 0.1666, 0.054], ["Ga", 0.3342, 0.4993, 0.054], ["Ga", 0.5008, 0.8345, 0.0545], ["Ga", 0.4989, 0.3331, 0.0542], ["Ga", 0.6662, 0.6661, 0.0529], ["Ga", 0.8337, 1.0, 0.054], ["Ga", 0.666, 0.1662, 0.0543], ["Ga", 0.8291, 0.5005, 0.0549], ["Ga", 0.9983, 0.834, 0.0534], ["Ga", 0.0002, 0.3302, 0.0552], ["N", 0.0, 0.5, 0.0677], ["N", 0.1667, 0.8333, 0.0677], ["N", 0.0, 0.0, 0.0677], ["N", 0.1667, 0.3333, 0.0677], ["N", 0.3333, 0.6667, 0.0677], ["N", 0.3333, 0.1667, 0.0677], ["N", 0.5, 0.5, 0.0677], ["N", 0.6667, 0.8333, 0.0677], ["N", 0.5, 0.0, 0.0677], ["N", 0.6667, 0.3333, 0.0677], ["N", 0.8333, 0.6667, 0.0677], ["N", 0.8333, 0.1667, 0.0677], ["Ga", 0.0, 0.5, 0.1087], ["Ga", 0.1667, 0.8333, 0.1087], ["Ga", 0.0, 0.0, 0.1087], ["Ga", 0.1667, 0.3333, 0.1087], ["Ga", 0.3333, 0.6667, 0.1087], ["Ga", 0.3333, 0.1667, 0.1087], ["Ga", 0.5, 0.5, 0.1087], ["Ga", 0.6667, 0.8333, 0.1087], ["Ga", 0.5, 0.0, 0.1087], ["Ga", 0.6667, 0.3333, 0.1087], ["Ga", 0.8333, 0.6667, 0.1087], ["Ga", 0.8333, 0.1667, 0.1087], ["N", 0.1667, 0.6667, 0.1221], ["N", 0.3333, 1.0, 0.1221], ["N", 0.1667, 0.1667, 0.1221], ["N", 0.3333, 0.5, 0.1221], ["N", 0.5, 0.8333, 0.1221], ["N", 0.5, 0.3333, 0.1221], ["N", 0.6667, 0.6667, 0.1221], ["N", 0.8333, 1.0, 0.1221], ["N", 0.6667, 0.1667, 0.1221], ["N", 0.8333, 0.5, 0.1221], ["N", 0.0, 0.8333, 0.1221], ["N", 1.0, 0.3333, 0.1221], ["Ga", 0.1667, 0.6667, 0.163], ["Ga", 0.3333, 1.0, 0.163], ["Ga", 0.1667, 0.1667, 0.163], ["Ga", 0.3333, 0.5, 0.163], ["Ga", 0.5, 0.8333, 0.163], ["Ga", 0.5, 0.3333, 0.163], ["Ga", 0.6667, 0.6667, 0.163], ["Ga", 0.8333, 1.0, 0.163], ["Ga", 0.6667, 0.1667, 0.163], ["Ga", 0.8333, 0.5, 0.163], ["Ga", 0.0, 0.8333, 0.163], ["Ga", 1.0, 0.3333, 0.163], ["N", 0.0, 0.5, 0.1764], ["N", 0.1667, 0.8333, 0.1764], ["N", 0.0, 0.0, 0.1764], ["N", 0.1667, 0.3333, 0.1764], ["N", 0.3333, 0.6667, 0.1764], ["N", 0.3333, 0.1667, 0.1764], ["N", 0.5, 0.5, 0.1764], ["N", 0.6667, 0.8333, 0.1764], ["N", 0.5, 0.0, 0.1764], ["N", 0.6667, 0.3333, 0.1764], ["N", 0.8333, 0.6667, 0.1764], ["N", 0.8333, 0.1667, 0.1764], ["Ga", 0.0, 0.5, 0.2173], ["Ga", 0.1667, 0.8333, 0.2173], ["Ga", 0.0, 0.0, 0.2173], ["Ga", 0.1667, 0.3333, 0.2173], ["Ga", 0.3333, 0.6667, 0.2173], ["Ga", 0.3333, 0.1667, 0.2173], ["Ga", 0.5, 0.5, 0.2173], ["Ga", 0.6667, 0.8333, 0.2173], ["Ga", 0.5, 0.0, 0.2173], ["Ga", 0.6667, 0.3333, 0.2173], ["Ga", 0.8333, 0.6667, 0.2173], ["Ga", 0.8333, 0.1667, 0.2173], ["N", 0.1667, 0.6667, 0.2307], ["N", 0.3333, 1.0, 0.2307], ["N", 0.1667, 0.1667, 0.2307], ["N", 0.3333, 0.5, 0.2307], ["N", 0.5, 0.8333, 0.2307], ["N", 0.5, 0.3333, 0.2307], ["N", 0.6667, 0.6667, 0.2307], ["N", 0.8333, 1.0, 0.2307], ["N", 0.6667, 0.1667, 0.2307], ["N", 0.8333, 0.5, 0.2307], ["N", 0.0, 0.8333, 0.2307], ["N", 1.0, 0.3333, 0.2307], ["H", 0.3333, 1.0, 0.2521], ["H", 0.1667, 0.1667, 0.2521], ["H", 0.3333, 0.5, 0.2521], ["H", 0.5, 0.8333, 0.2521], ["H", 0.6667, 0.6667, 0.2521], ["H", 0.6667, 0.1667, 0.2521], ["H", 0.8333, 0.5, 0.2521], ["H", 0.0, 0.8333, 0.2521], ["H", 1.0, 0.3333, 0.2521], ["La", 0.0508, 0.566, 0.7166], ["O", 0.8172, 0.3113, 0.8054], ["O", 0.584, 0.6666, 0.7343], ["La", 0.3125, 0.621, 0.653], ["O", 0.0223, 0.7064, 0.8176], ["O", 0.6755, 0.3061, 0.629], ["O", 0.8321, 0.517, 0.7391], ["O", 0.3684, 0.6722, 0.9632], ["O", 0.508, 0.201, 0.7589], ["O", 0.2791, 0.9581, 0.9157], ["La", 0.5629, 0.6446, 0.7829], ["La", 0.2618, 0.8864, 0.8131], ["O", 0.2191, 0.0444, 0.6749], ["N", 0.1559, 0.486, 0.612], ["La", 0.4036, 0.2659, 0.797], ["O", 0.3672, 0.7367, 0.8536], ["Al", 0.1897, 0.4044, 0.7663], ["La", 0.7621, 0.8991, 0.6561], ["O", 0.7948, 0.7134, 0.673], ["O", 0.0267, 0.0118, 0.7399], ["O", 0.7814, 0.9341, 0.703], ["O", 0.2412, 0.8347, 0.7618], ["La", 0.9729, 0.987, 0.7866], ["O", 0.1719, 0.838, 0.9638], ["La", 0.0369, 0.7828, 0.6579], ["La", 0.6337, 0.5032, 0.6515], ["N", 0.3822, 0.4883, 0.8193], ["O", 0.0278, 0.9903, 0.8835], ["O", 0.6303, 0.0844, 0.8747], ["La", 0.7385, 0.5138, 0.914], ["N", 0.0563, 0.7792, 0.7067], ["O", 0.5191, 0.2757, 0.914], ["La", 0.2958, 0.1185, 0.8808], ["O", 0.4668, 0.799, 0.9135], ["O", 0.47, 0.0374, 0.6968], ["La", 0.8353, 0.7557, 0.7234], ["O", 0.9362, 0.1654, 0.6628], ["O", 0.1651, 0.5088, 0.9067], ["La", 0.212, 0.5141, 0.8294], ["O", 0.5277, 0.3786, 0.6914], ["Al", 0.4864, 0.2988, 0.9493], ["O", 0.3531, 0.4105, 0.7612], ["La", 0.6686, 0.2713, 0.847], ["O", 0.7953, 0.0265, 0.9133], ["La", 0.9405, 0.7675, 0.8565], ["La", 0.995, 0.1781, 0.887], ["La", 0.2407, 0.7509, 0.8907], ["O", 0.2162, 0.5708, 0.7788], ["O", 0.212, 0.2417, 0.9119], ["La", 0.6508, 0.148, 0.9225], ["O", 0.729, 0.776, 0.8464], ["O", 0.6417, 0.9348, 0.6175], ["Al", 0.3233, 0.9885, 0.951], ["O", 0.1909, 0.0462, 0.8031], ["O", 0.8156, 0.7512, 0.7751], ["La", 0.6238, 0.078, 0.7815], ["O", 0.3145, 0.6776, 0.7238], ["O", 0.9968, 0.2807, 0.8456], ["O", 0.3521, 0.2058, 0.6259], ["O", 0.7565, 0.5072, 0.8648], ["La", 0.0205, 0.442, 0.9426], ["Al", 0.4954, 0.8343, 0.9493], ["La", 0.8499, 0.5482, 0.7876], ["O", 0.1213, 0.3771, 0.7323], ["La", 0.3928, 0.4795, 0.7143], ["O", 0.5217, 0.7434, 0.6747], ["O", 0.8138, 0.0581, 0.8035], ["O", 0.9843, 0.6874, 0.9007], ["La", 0.1639, 0.1927, 0.6522], ["O", 0.2512, 0.8548, 0.6259], ["Al", 0.9242, 0.2352, 0.8116], ["O", 0.6467, 0.3198, 0.9621], ["Al", 0.3129, 0.726, 0.7592], ["O", 0.4946, 0.4575, 0.96], ["Al", 0.1705, 0.1949, 0.9482], ["N", 0.9963, 0.0335, 0.9585], ["O", 0.5731, 0.5857, 0.8997], ["La", 0.9277, 0.168, 0.7158], ["N", 0.4818, 0.986, 0.9604], ["La", 0.6062, 0.8621, 0.8716], ["O", 0.8294, 0.174, 0.9618], ["O", 0.08, 0.5832, 0.6666], ["Al", 0.8289, 0.0213, 0.949], ["La", 0.6442, 0.2869, 0.7206], ["O", 0.4901, 0.0969, 0.8155], ["O", 0.2536, 0.414, 0.6725], ["La", 0.2255, 0.9788, 0.7256], ["La", 0.5521, 0.8712, 0.7164], ["O", 0.8511, 0.6628, 0.9578], ["O", 0.7168, 0.1144, 0.7363], ["N", 0.3146, 0.1517, 0.9609], ["O", 0.6321, 0.4757, 0.8033], ["La", 0.56, 0.5268, 0.8512], ["O", 0.8562, 0.6243, 0.625], ["N", 0.1666, 0.3514, 0.9597], ["O", 0.8634, 0.343, 0.6954], ["O", 0.4894, 0.8245, 0.7706], ["La", 0.9165, 0.3618, 0.6511], ["La", 0.0182, 0.8573, 0.931], ["O", 0.6684, 0.8708, 0.9618], ["O", 0.2053, 0.8946, 0.8596], ["O", 0.4943, 0.5577, 0.6237], ["O", 0.9877, 0.9737, 0.6276], ["La", 0.3719, 0.5187, 0.9253], ["La", 0.4196, 0.0717, 0.6537], ["O", 0.0726, 0.284, 0.7904], ["O", 0.456, 0.2779, 0.85], ["O", 0.8442, 0.3558, 0.9131]]}, "definitions": "The barrier for holes is the channel's valence edge less the insulator's, and that for electrons is the insulator's conduction edge less the channel's. By our own rule, the glass's valence edge passes over one filled level for every 20 anions, which in oxides usually puts it 0.2 to 0.7 eV under the highest, and with nitrogen can put it further. Its conduction edge passes over up to as many empty levels that are spread over fewer than ten atoms.", "run_times": ["r²SCAN and HSE06 on the channel's crystal (4 atoms): 11 s on 16 vCPUs (Intel Xeon).", "melt, quench and vibrations of the glass with PET-MAD, 6 runs (97 atoms): 1,445 to 1,793 s each on 4 vCPUs (AMD EPYC).", "r²SCAN relaxation of the glass in the DFT code, 6 runs (97 atoms): 278 to 640 s each on 16 vCPUs (AMD EPYC, Intel Xeon).", "levels of the glass in the DFT code, once with HSE06 and twice with dielectric-dependent PBE0, 6 runs (97 atoms): 256 to 972 s each on 16 vCPUs (AMD EPYC, Intel Xeon).", "melt and quench of the insulator on the channel with PET-MAD, 10 runs (276 atoms): 503 to 1,625 s each on 16 vCPUs (AMD EPYC, Intel Xeon).", "r²SCAN relaxation of the stack in the DFT code, 10 runs (366 atoms): 636 to 1,813 s each on 16 vCPUs (Intel Xeon)."]}